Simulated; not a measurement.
{"formula": "Ti3CoPt", "space_group": "P2_1/m", "property": "relaxed structure and formation energy", "method": {"name": "r²SCAN", "program": "dft", "known_error": "On magnetic metals in our tests, it missed measured formation enthalpies by 0.08 eV per atom and volumes by 2% on average. Its competing phases and elements may have used any of our builds. Put on one zero, their energies agreed within 0.13 meV per atom in nine of ten, but about one magnetic run in fifty ended in another state."}, "notes": ["A learned potential took the relaxation's first steps, and DFT finished it. No distortion of lower symmetry was looked for, except any that an order of spins or orbitals brings, so the crystal may be unstable against one.", "The values with spin–orbit coupling rest on a further run, with no atom moved and the spins started along c. All the others leave it out.", "The hull is built from a list of measured and predicted phases of these elements, in the same method. Most of those were relaxed by a learned potential and then loosely by DFT, which in a few left the potential's cell as it was.", "In our tests the cohesive energies of 22 transition metals missed by 0.4 eV per atom on average, and a compound carries its elements' errors in proportion.", "The states at the Fermi level are averaged over about 0.1 eV.", "A label such as Ti1 counts that element's sites, in the structure's order.", "The formation energy is relative to ω-Ti (lower in r²SCAN than its usual form), ferromagnetic fcc Co (lower in r²SCAN than its usual form) and fcc Pt.", "Our list of phases has no other structure of this formula, so none was compared.", "r²SCAN puts the magnetic metals Cr, Fe and Co too low in energy beside many of their compounds, so one that has been made can seem unstable, most of all where that element is among its competing phases. In our tests, the formation energies of CoSb, Co₂P, Zr₂Co, HfCo₂, FeGe, FeSi and Cr₃Si lay about 0.1 to 0.2 eV per atom above measured ones, but those of Pt's alloys with Cr or Fe (CrPt₃, FePt, FePt₃ and Fe₃Pt) lay about as far below.", "r²SCAN can give a metal moments that are too large, or that the real one lacks, and can choose the wrong order."], "caution": "Some of these results are doubtful; see the notes after them.", "values": {"formation_energy_eV_per_atom": -0.527, "energy_above_hull_meV_per_atom": 122, "cohesive_energy_eV_per_atom": 5.42, "band_gap_eV": 0.0, "states_at_fermi_level_per_eV_per_atom": 0.66, "unenhanced_sommerfeld_coefficient_mJ_per_K2_per_mol_of_atoms": 1.55, "density_g_per_cm3": 8.78, "volume_Å3_per_atom": 15.03, "magnetic_order": "antiferromagnetic", "kind_of_order_is_decided_in_this_method": false, "net_moment_μB_per_formula_unit": 0.0, "formation_energy_with_spin_orbit_eV_per_atom": -0.531, "band_gap_with_spin_orbit_eV": 0.0, "states_at_fermi_level_with_spin_orbit_per_eV_per_atom": 0.67, "dimensions_of_bonding": 3, "is_polar": false, "nearest_neighbours_Å": {"Ti–Co": 2.42, "Ti–Pt": 2.63}, "neighbours": {"Ti1": "3 Co (1 at 2.48 and 2 at 2.71 Å), 3 Pt (2 at 2.63 and 1 at 2.98 Å) and 8 Ti (5 at 2.79 to 2.90 and 3 at 3.35 to 3.45 Å)", "Ti2": "1 Co at 2.42 Å, 4 Pt (1 at 2.64, 2 at 2.81 and 1 at 2.99 Å) and 9 Ti (6 at 2.76 to 3.03 and 3 at 3.45 to 3.53 Å)", "Ti3": "3 Co (1 at 2.51 and 2 at 2.55 Å), 3 Pt (1 at 2.63 and 2 at 2.83 Å) and 7 Ti at 2.79 to 3.35 Å [1 more Co at 3.27 Å]", "Co": "7 Ti at 2.42 to 2.71 Å, 2 Co at 2.69 Å and 2 Pt at 2.83 and 2.98 Å", "Pt": "10 Ti at 2.63 to 2.99 Å and 2 Co at 2.83 and 2.98 Å [distorted anticuboctahedron]"}, "lowest_mixture_of_other_formulas": [{"formula": "TiCo", "space_group": "Pm-3m", "share_of_atoms": 0.4, "formation_energy_eV_per_atom": -0.408, "structure_is_from": "the Materials Project"}, {"formula": "Ti5Pt3", "space_group": "P-4m2", "share_of_atoms": 0.4, "formation_energy_eV_per_atom": -0.866, "structure_is_by_analogy": true}, {"formula": "Ti3Pt", "space_group": "Pm-3n", "share_of_atoms": 0.2, "formation_energy_eV_per_atom": -0.694, "structure_is_from": "the Materials Project"}], "energy_above_that_mixture_meV_per_atom": 122}, "structure": {"cell": {"a": 5.176, "b": 4.339, "c": 7.146, "beta": 110.51}, "sites": [["Ti", "2e", 0.0233, 0.25, 0.2348], ["Ti", "2e", 0.325, 0.25, 0.9623], ["Ti", "2e", 0.6198, 0.25, 0.4115], ["Co", "2e", 0.1296, 0.25, 0.6007], ["Pt", "2e", 0.7083, 0.25, 0.7967]], "relaxed_in": "r²SCAN", "before_relaxation": {"source": "a calculated one from the Alexandria database", "space_group": "P2_1/m", "cell": {"a": 5.194, "b": 4.375, "c": 7.109, "beta": 110.73}, "sites": [["Ti", "2e", 0.0234, 0.25, 0.2335], ["Ti", "2e", 0.322, 0.25, 0.9603], ["Ti", "2e", 0.6207, 0.25, 0.4111], ["Co", "2e", 0.1261, 0.25, 0.5989], ["Pt", "2e", 0.7052, 0.25, 0.801]]}}, "notes_on_the_results": {"notes": ["The magnetic order is undecided, since the lowest states are too close to rank with confidence."]}, "run_times": {"relaxation_and_ground_state": ["The learned potential PET-OMat, first guess at the structure, which DFT may not use (10 atoms): 10 s on 4 vCPUs (AMD EPYC).", "r²SCAN single point (10 atoms, 72 k-points, spin-polarised): 5.6 min on 4 vCPUs (Intel Xeon).", "r²SCAN single point, 5 runs (spin-polarised, light settings): from 45 s (20 atoms, 144 k-points) to 51 s (10 atoms, 288 k-points) on 16 vCPUs, summing to 3.9 min.", "r²SCAN relaxation, 4 runs (spin-polarised): from 38 s (10 atoms, 270 k-points, 9 steps) to 61 s (20 atoms, 120 k-points, 9 steps) on 16 vCPUs, summing to 3.0 min.", "r²SCAN single point (10 atoms, 288 k-points, light settings): 24 s on 4 vCPUs (Intel Xeon).", "r²SCAN single point, 25 runs (spin-polarised): from 9 s (10 atoms, 288 k-points, light settings) to 2.0 min (20 atoms, 144 k-points, light settings) on 16 vCPUs, summing to 16 min.", "r²SCAN single point with band energies (20 atoms, 288 k-points, bands at 226 k-points, spin-polarised): 91 s on 16 vCPUs (Intel Xeon).", "r²SCAN single point with density of states (20 atoms, 72 k-points, 576-point k-mesh for the density of states, spin-polarised): 44 s on 16 vCPUs (AMD EPYC).", "r²SCAN+SOC single point with density of states (20 atoms, 72 k-points, 576-point k-mesh for the density of states): 6.8 min on 16 vCPUs (Intel Xeon).", "Together these used 8.9 vCPU-hours."]}}